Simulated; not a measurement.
{"formula": "Y2VO5", "space_group": "C2/c", "property": "orbital make-up of the electronic states", "method": {"name": "r²SCAN+U (U = 1 eV on V), with Löwdin's projections of the states", "program": "our DFT code", "known_error": "In our tests on eleven compounds of Cr to Ni, VASP's U, which acts on other orbitals than our DFT code's, gave the d states 1 to 9 points more of the valence edge, in one made the lowest empty state another band's, and moved the d states' centre up by up to 0.4 eV and the anion's p down by up to 0.6 in the five where those were compared, while another choice of orbitals often changes a share by 10 to 60% of itself."}, "notes": ["Our DFT code projects the states on free atoms' orbitals, made orthogonal by Löwdin's method, and our own script averages over energy, so counts and shares are approximate.", "A shell's centre is the mean energy of the middle 80% of its filled states, over all its element's atoms, and its marks are the means around their 10% and 90% points. Its count includes its share of the bonds, so a formally empty shell has one too.", "What a shell has below the lowest energy that is counted, as in the 2s bands of N, O and F, is left out, so its count can be short.", "Energies are from the valence-band top, and states are counted down to −12 eV. A shell may have gaps between its marks, so its centre is a mean and needn't be a level. Weight in a distant band can pull a mark far out, and the centre too.", "The U lowers the filled states of the shell that it acts on and raises the empty ones, so these figures depend on its size.", "The shares of the highest filled and the lowest empty state are means over any states that are degenerate with them. Those within 0.3 eV can differ, since a flatter band nearby can outweigh that state.", "The rest of the states lies in shells that aren't named, such as most elements' outer s, or in no orbital, as between the atoms. Most metals' empty p shells aren't projected on, so their neighbours' counts and shares take in part of that weight.", "The d shell of Y is wide enough to take in part of the neighbours' states, so its weight in the filled states can be too high.", "The remaining notes are on the crystal's structure and ground state.", "A crystal with this formula and space group has been made, but this one began from another, predicted structure, and needn't have the same arrangement of atoms.", "r²SCAN+U can choose the wrong magnetic order, or give one to a crystal that really has none.", "A U can give moments to a compound with one d electron that really has none, as it does the metal SrVO₃, and VO₂, whose ions really pair."], "caution": "The crystal's structure or ground state is in some doubt; see the notes after the results.", "structure": {"cell": {"a": 15.083, "b": 6.828, "c": 10.261, "beta": 121.76}, "sites": [["Y", "8f", 0.0326, 0.2396, 0.4558], ["Y", "8f", 0.1339, 0.1418, 0.8328], ["V", "8f", 0.1856, 0.4037, 0.3102], ["O", "8f", 0.0202, 0.1036, 0.903], ["O", "8f", 0.0781, 0.485, 0.6473], ["O", "8f", 0.1115, 0.191, 0.3084], ["O", "8f", 0.194, 0.1595, 0.6675], ["O", "8f", 0.2064, 0.4299, 0.9577]], "relaxed_in": "r²SCAN+U (U = 1 eV on V)", "starting_structure": "a calculated one from the Open Quantum Materials Database"}, "values": {"filled_shells": {"Y 4d": {"electrons_per_atom": 1.1, "centre_eV": -4.74, "lower_mark_eV": -5.9, "upper_mark_eV": -3.2}, "V 3d": {"electrons_per_atom": 3.0, "centre_eV": -4.35, "lower_mark_eV": -6.0, "upper_mark_eV": -0.1}, "O 2p": {"electrons_per_atom": 4.9, "centre_eV": -4.34, "lower_mark_eV": -5.8, "upper_mark_eV": -3.0}}, "shares_within_0.3_eV_of_the_valence_band_top_percent": {"V 3d": 65, "O 2p": 29, "Y 4d": 4, "the rest": 3}, "shares_within_0.3_eV_of_the_conduction_band_bottom_percent": {"V 3d": 73, "O 2p": 20, "Y 4d": 5, "the rest": 2}, "shares_of_the_highest_filled_state_percent": {"V 3d": 62, "O 2p": 34, "Y 4d": 2, "the rest": 2}, "shares_of_the_lowest_empty_state_percent": {"V 3d": 72, "O 2p": 19, "Y 4d": 8, "the rest": 2}, "other_spins_edge_below_the_valence_band_top_eV": 2.53, "other_spins_edge_above_the_conduction_band_bottom_eV": 0.69, "top_and_bottom_have_opposite_spins": false}, "ground_state": {"method": "r²SCAN+U", "program": "our DFT code", "energy_above_hull_meV_per_atom": 68, "magnetic_order": "ferromagnetic", "kind_of_order_is_decided_in_this_method": false}, "notes_on_the_results": {"notes": ["The remaining notes are on the crystal's structure and ground state.", "The magnetic order is undecided, since the lowest states are too close to rank with confidence.", "The gap depends on the order: in r²SCAN+U and on the same k-points, another state, with opposed spins and no net moment, has a gap that is 0.10 eV wider.", "The electrons with a U may settle in several states, and this is the lowest that a search found in this cell."]}, "run_times": {"this_property": ["Our DFT code, r²SCAN+U single point with density of states (32 atoms, 5×5×5 k-mesh, 10×10×10 k-mesh for the density of states, spin-polarised): 5.2 min on 16 vCPUs (AMD EPYC)."]}}